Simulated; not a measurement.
{"formula": "Nb2WO7F", "space_group": "Cmmm", "property": "band gap", "method": {"name": "HSE06, without phonons or spin–orbit coupling", "program": "dft", "known_error": "In our one test on a magnet of a 4d or 5d metal HSE06's gap was about 2 eV wider than the measured one, and in 44 magnetic insulators of 3d metals it missed by 0.7 eV on average."}, "notes": ["Whether the gap is direct is judged in the zone of the magnetic cell, which is twice as large as the crystal's primitive cell and folds its bands.", "HSE06 with spin–orbit coupling isn't set up here for magnets.", "Spin–orbit coupling, which is left out, may change this gap.", "An atomic sphere holds only a third to three quarters of a 4d or 5d ion's spin.", "The remaining notes are on the crystal's structure and ground state.", "The magnetic orders were compared without spin–orbit coupling, which is strong on W, and can change which is lowest.", "r²SCAN+U can choose the wrong magnetic order, or give one to a crystal that really has none.", "A U can give moments to a compound with one d electron that really has none, as it does the metal SrVO₃, and VO₂, whose ions really pair."], "caution": "Some of these results are doubtful; see the notes after them.", "structure": {"cell": {"a": 6.473, "b": 10.583, "c": 3.828}, "sites": [["Nb", "4i", 0, 0.3032, 0], ["W", "2a", 0, 0, 0], ["O", "2d", 0, 0, 0.5], ["O", "4j", 0, 0.3091, 0.5], ["O", "8p", 0.1908, 0.1429, 0], ["F", "2b", 0.5, 0, 0]], "relaxed_in": "r²SCAN+U (U = 3 eV on W)", "starting_structure": "a calculated one, made by putting other elements into a structure from the Materials Project or the Crystallography Open Database and relaxing it with the learned potential PET-OMat"}, "values": {"band_gap_eV": 0.16, "gap_type": "indirect", "least_direct_gap_eV": 0.33, "band_gap_with_spin_orbit_eV": null, "sizes_of_the_largest_moments_within_atomic_spheres_μB": {"W": 0.42}}, "ground_state": {"method": "r²SCAN+U", "program": "dft", "energy_above_hull_meV_per_atom": 30, "band_gap_eV": 0.0, "band_gap_with_spin_orbit_eV": 0.0, "magnetic_order": "antiferromagnetic"}, "notes_on_the_results": {"notes": ["HSE06's state is the lower of two that were found with the d or f orbitals filled differently, by 7 meV per atom.", "The remaining notes are on the crystal's structure and ground state.", "The ground state's Fermi level lies about 1.7 eV above a gap of about 1.0 eV, with 2 electrons between them for every 22 atoms.", "The crystal comes out as a metal with its U, which suits insulators: a U favours moments, and an order of charges or orbitals that would open a gap can be missed.", "Spin–orbit coupling takes the ground state's largest spin moment from 0.32 to 0.20 μB."]}, "run_times": {"this_property": ["HSE06 single point with band energies (22 atoms, 72 k-points, bands at 9 k-points, spin-polarised): 2.2 min on 16 vCPUs (Intel Xeon).", "HSE06 single point with band energies, 2 runs (22 atoms, 72 k-points, spin-polarised): 1.9 min (bands at 8 k-points) and 2.0 min (bands at 9 k-points) on 32 vCPUs (Intel Xeon).", "PBEsol+U single point, 2 runs (22 atoms, 12 k-points, spin-polarised): 9 to 12 s each on 4 vCPUs (Intel Xeon).", "PBEsol+U search for the lowest filling of the orbitals (22 atoms, 12 k-points, spin-polarised, light settings): 2.4 min on 4 vCPUs (Intel Xeon).", "Together these used 2.8 vCPU-hours."]}}